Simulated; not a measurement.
{"formula": "CsRu(NH3)6(ClO4)2Cl2", "space_group": "R-3", "property": "magnetic ground state among collinear orders", "method": {"name": "r²SCAN+rVV10", "program": "dft", "known_error": "On insulators without a U in our tests, it told rightly whether a magnet has a net moment or is an antiferromagnet in 124 of 135, missed measured ordered moments by 0.4 μB on average, and gave an order to 9 of 22 that really have none. Its competing phases and elements may have used any of our builds. Put on one zero, their energies agreed within 0.13 meV per atom in nine of ten, but about one magnetic run in fifty ended in another state."}, "notes": ["The moments are spins alone, and a site's is that within a sphere whose radius is about 0.4 of its atom's shortest bond.", "Without a U, the gap in r²SCAN+rVV10 of a compound with moments on an open d shell can be several times too narrow."], "caution": "Some of these results are doubtful; see the notes after them.", "structure": {"cell": {"a": 7.268, "c": 27.023}, "sites": [["Cs", "3a", 0, 0, 0], ["Ru", "3b", 0, 0, 0.5], ["O", "6c", 0, 0, 0.3655], ["O", "18f", 0.0687, 0.2125, 0.7062], ["N", "18f", 0.0614, 0.5757, 0.1227], ["H", "18f", 0.0332, 0.3307, 0.5507], ["H", "18f", 0.0725, 0.5371, 0.8598], ["H", "18f", 0.0666, 0.5149, 0.0891], ["Cl", "6c", 0, 0, 0.1295], ["Cl", "6c", 0, 0, 0.3118]], "relaxed_in": "r²SCAN+rVV10", "starting_structure": "a measured one from the Crystallography Open Database"}, "values": {"magnetic_order": "ferromagnetic", "kind_of_order_is_decided_in_this_method": false, "net_moment_μB_per_formula_unit": 1.0, "magnetisation_T": 0.028, "site_moments_μB": {"Ru": 0.72}}, "ground_state": {"method": "r²SCAN+rVV10", "program": "dft", "energy_above_hull_meV_per_atom": 403}, "notes_on_the_results": {"notes": ["The magnetic order is undecided, since the lowest states are too close to rank with confidence. One of them has opposed spins and no net moment, and the values are for another. The spins lie 7.3 Å or more apart and hardly couple, so they would be paramagnetic at all but the lowest temperatures.", "This is the lowest state found from five collinear starts. With the full k-points, and relaxed only where that promised a gain, the best other state, in which the share of Ru–Ru pairs that are opposed is none at 7.27 Å and all at 9.94 Å, lies within 0.1 meV per Ru of it.", "Holding a net 3 μB per Ru in place of 1 costs 3.3 eV with no atom moved, so that wasn't relaxed. Holding a net 5 μB per Ru in place of 1 costs 5.2 eV with no atom moved, so that wasn't relaxed.", "The ground state leaves out spin–orbit coupling, which is strong on Ru, and can change or remove the moments, and with them the order and any gap."]}}